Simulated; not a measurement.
{"formula": "NbI5", "space_group": "P-1", "property": "the gap and the moments in a hybrid functional", "method": {"name": "a hybrid functional, starting from the crystal as relaxed in r²SCAN+rVV10", "program": "dft", "settings": {"hybrid": "PBE0"}, "run_in": "PBE0", "as_run": ["The DFT code calculated the crystal as relaxed in r²SCAN+rVV10, with no atom moved, in PBE0, which has 25% exact exchange at every range, with the rest of exchange and correlation from PBE."], "in_general": "Bands and any moments are made self-consistent in the hybrid from the ground state's magnetic order, with atoms held and without spin–orbit coupling. The less a crystal screens, the more exact exchange it needs. In our tests against 125 nonmagnetic solids' measured gaps, HSE06 was mostly nearer where PBE0 gave under 5 eV, which averaged 0.5 too wide. PBE0 was nearer above. Beyond 6.5 eV both fell short. The DFT code gives the levels and the moments, and our own scripts find the band edges among them.", "caveats": ["Spin–orbit coupling, which is left out, may narrow this gap. In our tests on 207 iodides, pooled over methods from PBE and r²SCAN to hybrids and G₀W₀, it took 0.2 eV off the gap in the median, and up to 0.5."]}, "notes": ["The DFT code calculated the crystal as relaxed in r²SCAN+rVV10, with no atom moved, in PBE0, which has 25% exact exchange at every range, with the rest of exchange and correlation from PBE."], "structure": {"cell": {"a": 7.031, "b": 7.623, "c": 10.353, "alpha": 108.98, "beta": 90.95, "gamma": 116.28}, "sites": [["Nb", "2i", 0.1069, 0.2231, 0.2236], ["I", "2i", 0.0759, 0.8129, 0.558], ["I", "2i", 0.1272, 0.6113, 0.85], ["I", "2i", 0.2479, 0.1897, 0.9542], ["I", "2i", 0.3167, 0.0052, 0.2507], ["I", "2i", 0.4606, 0.592, 0.3369]], "relaxed_in": "r²SCAN+rVV10", "starting_structure": "a measured one from the Crystallography Open Database"}, "values": {"band_gap_by_PBE0_in_eV": 1.95}, "notes_on_the_results": {"notes": ["Band gap (PBE0): 1.95 eV, indirect, from Γ to a point near k = (0.33, 0.14, −0.34). The least direct gap is 2.06 eV, at Γ. Spin–orbit coupling, which is left out, may narrow this gap. In our tests on 207 iodides, pooled over methods from PBE and r²SCAN to hybrids and G₀W₀, it took 0.2 eV off the gap in the median, and up to 0.5. r²SCAN+rVV10's own gap is 0.87 eV, and its least direct gap is 0.98 eV. Here k is in the reciprocal axes of the conventional cell."]}, "run_times": {"this_calculation": ["PBE0 single point (12 atoms, 40 k-points): 26 s on 32 vCPUs (AMD EPYC).", "PBE0 single point with band energies (12 atoms, 40 k-points, bands at 8 k-points): 42 s on 32 vCPUs (AMD EPYC).", "Together these used 36 vCPU-minutes."]}}